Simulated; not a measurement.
{"formula": "CaHfO3", "space_group": "Pnma", "property": "Seebeck coefficient against doping and temperature", "of": {"carriers": "electrons"}, "method": {"name": "Boltzmann equation at a constant relaxation time, on HSE06's bands with spin–orbit coupling, as our own script fitted them to its levels and r²SCAN's", "program": "The DFT code and BoltzTraP2 26.3.1"}, "notes": ["BoltzTraP2 interpolated the bands from 125 k-points that symmetry leaves distinct, and misses further points near the edges by about 2 meV.", "Each mass is that of one parabolic band with as many electrons and the same conductivity or Seebeck coefficient.", "The values without an axis are for grains of all orientations side by side.", "While one sign of carrier conducts, the coefficient depends on how the relaxation time changes with energy, and not on its length. The second set of values has scattering in proportion to the density of states, which in doped crystals missed measurements by more, nearly always falling short, and sometimes had the wrong sign.", "Doping only moves the Fermi level in the static crystal's bands, which is crude at 10²¹ per cm³. Phonon drag and polarons are left out, and whether the crystal can be so doped or so heated isn't calculated.", "The remaining notes are on the crystal's structure and ground state.", "The gap in r²SCAN is typically 20 to 30% too narrow, by our tests."], "caution": "Some of these results are doubtful; see the notes after them.", "structure": {"cell": {"a": 5.734, "b": 7.969, "c": 5.555}, "sites": [["Ca", "4c", 0.0503, 0.25, 0.4869], ["Hf", "4a", 0, 0, 0], ["O", "4c", 0.4616, 0.25, 0.604], ["O", "8d", 0.2013, 0.555, 0.6987]], "relaxed_in": "r²SCAN", "starting_structure": "a calculated one from the Materials Project"}, "values": {"net_doping_per_cm3": [1e+18, 1e+19, 1e+20, 1e+21], "seebeck_coefficient_microvolt_per_K": {"300 K": [-482, -289, -132, -59], "600 K": [-613, -417, -236, -113], "900 K": [-697, -500, -309, -153]}, "seebeck_coefficient_with_scattering_by_density_of_states_microvolt_per_K": {"300 K": [-412, -221, -68, -18], "600 K": [-516, -319, -140, -42], "900 K": [-586, -389, -201, -72]}, "seebeck_coefficient_by_axis_microvolt_per_K": {"a": {"300 K": [-475, -282, -129, -63], "600 K": [-614, -418, -240, -122], "900 K": [-705, -508, -318, -164]}, "b": {"300 K": [-487, -294, -132, -52], "600 K": [-607, -410, -227, -100], "900 K": [-683, -485, -294, -138]}, "c": {"300 K": [-483, -290, -136, -63], "600 K": [-623, -426, -247, -120], "900 K": [-709, -512, -321, -161]}}, "conductivity_over_relaxation_time_1e18_per_ohm_m_s": {"300 K": [0.031, 0.31, 2.9, 25], "600 K": [0.028, 0.28, 2.8, 25], "900 K": [0.026, 0.26, 2.6, 24]}, "conductivity_over_relaxation_time_by_axis_1e18_per_ohm_m_s": {"a": {"300 K": [0.03, 0.3, 2.7, 24], "600 K": [0.027, 0.27, 2.6, 24], "900 K": [0.025, 0.25, 2.5, 24]}, "b": {"300 K": [0.04, 0.4, 3.9, 30], "600 K": [0.037, 0.37, 3.6, 29], "900 K": [0.033, 0.33, 3.2, 27]}, "c": {"300 K": [0.023, 0.23, 2.2, 22], "600 K": [0.022, 0.22, 2.2, 21], "900 K": [0.021, 0.21, 2.1, 21]}}, "fermi_level_above_the_conduction_band_bottom_eV": {"300 K": [-0.08, -0.01, 0.08, 0.26], "600 K": [-0.22, -0.1, 0.04, 0.24], "900 K": [-0.4, -0.22, -0.03, 0.21]}, "conductivity_mass_in_electron_masses": {"300 K": [0.9, 0.91, 0.97, 1.1], "600 K": [0.99, 0.99, 1.0, 1.1], "900 K": [1.1, 1.1, 1.1, 1.2]}, "seebeck_mass_in_electron_masses": {"300 K": [0.92, 0.93, 1.1, 2.0], "600 K": [1.3, 1.3, 1.4, 2.1], "900 K": [1.6, 1.6, 1.7, 2.1]}, "highest_power_factor_over_relaxation_time_1e10_W_per_m_K2_s": {"300 K": 8.8, "600 K": 32, "900 K": 56}, "doping_at_that_power_factor_per_cm3": {"300 K": 1e+21, "600 K": 1e+21, "900 K": 1e+21}, "seebeck_coefficient_at_that_power_factor_microvolt_per_K": {"300 K": -59, "600 K": -113, "900 K": -153}, "with_a_coefficient_of_at_least_100_microvolt_per_K": {"highest_power_factor_over_relaxation_time_1e10_W_per_m_K2_s": {"300 K": 6.1}, "doping_at_that_power_factor_per_cm3": {"300 K": 2e+20}, "seebeck_coefficient_at_that_power_factor_microvolt_per_K": {"300 K": -101}}, "gap_of_these_bands_eV": 6.09}, "ground_state": {"method": "r²SCAN", "program": "dft", "energy_above_hull_meV_per_atom": 0, "magnetic_order": "none"}, "notes_on_the_results": {"notes": ["The bands are r²SCAN's, corrected by a fit to HSE06's own levels at 38 k-points. Near the edges the fit misses a point that is left out of it by about 5 meV, on average.", "The bands have a gap of 6.09 eV, against a gap of 4.98 eV in r²SCAN with spin–orbit coupling.", "Within 0.3 eV of their bottom, the conduction bands have minima at Γ (one valley) and at Γ (one valley, 0.12 eV higher).", "The highest power factor is sought among the dopings of 10¹⁷ to 10²¹ per cm³ that give the coefficient the carriers' own sign, and leave the Fermi level within 0.5 eV of the gap. At 300, 600 and 900 K it is still rising at one of those limits. At 300 K its coefficient is under 100 μV/K in size, so the carriers' own conduction of heat would leave a poor thermoelectric."], "on_the_method": {"known_error": "In our only tests with gaps over 1 eV in r²SCAN, on three oxides and TiCoSb, whose gaps reach 2.2 eV, it fell short of all 14 measured coefficients, typically by a third."}}, "run_times": {"this_property": ["r²SCAN+SOC single point with band energies, 6 runs (20 atoms, 36 k-points): from 20 s (bands at 8 k-points) to 40 s (bands at 40 k-points) on 16 vCPUs (AMD EPYC), summing to 2.9 min.", "Gaussian-process model of a hybrid's correction to the bands, 3 runs: 1 to 2 s each on 4 vCPUs (Intel Xeon), summing to 4 s.", "HSE06+SOC single point with band energies, 5 runs (20 atoms, 3×3×3 k-mesh, bands at 6 k-points, light settings): 1.8 to 2.1 min each on 32 vCPUs (AMD EPYC), summing to 9.5 min.", "BoltzTraP2, band interpolation and Boltzmann transport (20 atoms, 21 bands, 125 irreducible k-points): 7 s on 4 vCPUs (Intel Xeon).", "BoltzTraP2, band interpolation and search for valleys (20 atoms, 21 bands, 125 irreducible k-points): 2 s on 4 vCPUs (Intel Xeon).", "Together these used 5.9 vCPU-hours."]}}